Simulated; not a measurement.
{"formula": "CuAs2O4", "space_group": "P4_2/mbc", "property": "the electronic and static permittivities, Born charges and optical vibrations at Γ", "method": {"name": "the dielectric response, starting from the crystal as relaxed in revPBE+D3", "program": "our DFT code", "run_in": "revPBE+D3", "as_run": ["Our DFT code calculated the response to a field and the vibrations at Γ by perturbation theory in revPBE+D3, for the relaxed crystal, in its magnetic order."], "by_quantity": ["birefringence: revPBE+D3, of the electrons alone, at long wavelengths; in size", "refractive index: revPBE+D3, of the electrons alone, at long wavelengths"], "in_general": "Perturbation theory gives the electronic permittivity and, except in most magnets, the Born charges. Where it can't take the ground state's functional, another stands in. Harmonic vibrations give the ions' part. Against measurements, r²SCAN's electronic permittivity was typically 5% off (HSE06's 2%), at worst 31% high or 66% low, and the top frequency 3%. Across 120 crystals, r²SCAN's static permittivity was typically 4% off below 20, and 21% above. Our DFT code gives the electrons' response and force constants. A repeat uses VASP. Our own scripts take slopes where runs give only forces or Berry phases, impose symmetry and sum rules, find the modes, and apply Gonze and Lee's formulas.", "caveats": ["In our tests r²SCAN's ε∞ was 7% above measurement in GaAs, but 29% in Cu₂O, whose band edge has d states."]}, "notes": ["Our DFT code calculated the response to a field and the vibrations at Γ by perturbation theory in revPBE+D3, for the relaxed crystal, in its magnetic order."], "caution": "Some of these results are doubtful; see the notes after them.", "values": {"electronic_permittivity": 4.95, "static_permittivity": 9.2, "refractive_index": 2.226, "birefringence": 0.172, "lowest_optical_vibration_at_Γ_in_cm⁻¹": -26, "highest_vibration_at_Γ_without_the_longitudinal_shift_in_cm⁻¹": 742, "highest_vibration_at_Γ_with_the_longitudinal_shift_in_cm⁻¹": 742}, "structure": {"cell": {"a": 8.63, "c": 5.607}, "sites": [["Cu", "4d", 0, 0.5, 0.25], ["As", "8h", 0.1594, 0.2002, 0], ["O", "8g", 0.2006, 0.7006, 0.25], ["O", "8h", 0.1279, 0.4055, 0]], "relaxed_in": "revPBE+D3", "starting_structure": "a measured one from the Crystallography Open Database"}, "notes_on_the_results": {"notes": ["Electronic permittivity ε∞, with the ions held: 4.70 in the plane of a and b and 5.47 along c, with a mean of 4.95. Well below the gap and above the vibrations, the mean gives a refractive index of 2.226, and the birefringence is 0.172, with the higher index for a field along c. In revPBE+D3, whose gaps are usually too narrow, the least direct gap is only 1.07 eV, so the index and the figures that follow from it may be too large. In our tests r²SCAN's ε∞ was 7% above measurement in GaAs, but 29% in Cu₂O, whose band edge has d states.", "Born charges in e, as means over directions: Cu +2.01 (principal values +1.78, +1.94 and +2.31), As +2.76 (principal values +1.52, +3.05 and +3.72), O1 −2.05 (principal values −3.94, −1.64 and −0.58), O2 −1.72 (principal values −2.76, −1.44 and −0.94).", "Static permittivity, with the ions free and the cell held: 7.64 in the plane of a and b and 12.4 along c, with a mean of 9.22. Of the 4.27 that the ions add to the mean, 1.98 comes from the vibration at 450 cm⁻¹ (kinetic energy 84% O and 14% As), 0.38 from that at 482 cm⁻¹ (78% O and 20% As) and 0.38 from that at 358 cm⁻¹ (83% O and 16% As). No mean frequency of the polar vibrations is given, since the lowest vibration came out imaginary.", "Optical vibrations at Γ, without the longitudinal shift, run from 26i to 742 cm⁻¹, and number 81. The lowest one's kinetic energy is 74% O and 18% Cu, and the highest one's 90% O. With the field that a long polar wave brings, the polar vibrations reach 722 cm⁻¹ at most, so the highest frequency is still the 742 of one that isn't polar.", "The lowest frequency is too near zero to tell whether the crystal would distort, since for such a vibration a real one under 29 cm⁻¹ can't be told from an imaginary one.", "By site, the lowest vibration's kinetic energy is 65% O1 and 18% Cu."], "on_the_method": {"caveats": ["In revPBE+D3, whose gaps are usually too narrow, the least direct gap is only 1.07 eV, so the index and the figures that follow from it may be too large.", "No mean frequency of the polar vibrations is given, since the lowest vibration came out imaginary.", "The lowest frequency is too near zero to tell whether the crystal would distort, since for such a vibration a real one under 29 cm⁻¹ can't be told from an imaginary one."]}}, "run_times": {"this_calculation": ["Our DFT code, revPBE+D3 DFPT Γ-point phonons, permittivity and Born charges with their ground state (28 atoms, 54 k-points, 96-point k-mesh for the field's response in a reduced basis, spin-polarised): 38 min on 16 vCPUs (Intel Xeon)."]}}